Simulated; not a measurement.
{"formula": "CuCo5O8", "space_group": "R-3m", "property": "relaxed structure and formation energy", "method": {"name": "r²SCAN+U (U = 2.3 eV on Co)", "program": "dft", "known_error": "On oxides and halides with a U in our tests, it missed measured formation enthalpies by 0.03 eV per atom and volumes by 1% on average. Its competing phases and elements may have used any of our builds. Put on one zero, their energies agreed within 0.13 meV per atom in nine of ten, but about one magnetic run in fifty ended in another state."}, "notes": ["The hull is built from a list of measured and predicted phases of these elements, in the same method. Most of those were relaxed by a learned potential and then loosely by DFT, which in a few left the potential's cell as it was.", "The energies of the metals with a U, and of O₂, F₂ and Cl₂, each have a shift that is fitted to measured formation enthalpies.", "A label such as Co1 counts that element's sites, in the structure's order.", "The formation energy is relative to fcc Cu, Co's fitted energy and O₂'s fitted energy.", "The relaxed crystal is itself among the listed phases, one from the Materials Project.", "r²SCAN binds monovalent Cu in oxides too weakly against divalent Cu and the metal, by about 0.1 eV for each Cu atom in our test against measurement. So it makes Cu₂O unstable against CuO and Cu, though the real one is stable.", "Its gap is called direct or indirect in the zone of the magnetic cell, which is twice as large as the crystal's primitive cell and folds its bands.", "r²SCAN+U can choose the wrong magnetic order, or give one to a crystal that really has none."], "caution": "Some of these results are doubtful; see the notes after them.", "structure": {"cell": {"a": 5.727, "c": 14.156}, "sites": [["Cu", "3a", 0, 0, 0], ["Co", "6c", 0, 0, 0.3753], ["Co", "9d", 0.5, 0, 0.5], ["O", "6c", 0, 0, 0.2364], ["O", "18h", 0.1509, 0.8491, 0.0909]], "relaxed_in": "r²SCAN+U (U = 2.3 eV on Co)", "before_relaxation": {"source": "a calculated one from the Materials Project", "space_group": "C2/m", "cell": {"a": 10.099, "b": 5.918, "c": 10.164, "beta": 108.28}, "sites": [["Cu", "4i", 0.2498, 0, 0.2493], ["Co", "2a", 0, 0, 0], ["Co", "2d", 0, 0.5, 0.5], ["Co", "4e", 0.25, 0.25, 0], ["Co", "4f", 0.25, 0.25, 0.5], ["Co", "4i", 0.0618, 0, 0.6906], ["Co", "4i", 0.438, 0, 0.8172], ["O", "4i", 0.1271, 0, 0.8916], ["O", "4i", 0.137, 0, 0.3792], ["O", "4i", 0.3594, 0, 0.1121], ["O", "4i", 0.3691, 0, 0.616], ["O", "8j", 0.1265, 0.2243, 0.1111], ["O", "8j", 0.1304, 0.2657, 0.6236]]}}, "values": {"formation_energy_eV_per_atom": -1.208, "energy_above_hull_meV_per_atom": 8, "band_gap_eV": 0.88, "gap_is_direct": false, "least_direct_gap_eV": 1.02, "density_g_per_cm3": 6.02, "volume_Å3_per_atom": 9.57, "magnetic_order": "antiferromagnetic", "kind_of_order_is_decided_in_this_method": true, "net_moment_μB_per_formula_unit": 0.0, "dimensions_of_bonding": 3, "is_polar": false, "nearest_neighbours_Å": {"Co–O": 1.91, "Cu–O": 1.97}, "neighbours": {"Cu": "6 O at 1.97 Å [CuO₆ octahedron, angles 82 to 98°]", "Co1": "4 O (3 at 1.94 and 1 at 1.97 Å) [CoO₄ tetrahedron]", "Co2": "6 O (4 at 1.91 and 2 at 1.93 Å) [CoO₆ octahedron, angles 83 to 97°]", "O1": "4 Co (3 at 1.93 and 1 at 1.97 Å)", "O2": "3 Co (2 at 1.91 and 1 at 1.94 Å) and 1 Cu at 1.97 Å"}, "shortest_distances_of_other_pairs_Å": {"Co–Co": 2.86, "Cu–Co": 2.88}, "lowest_mixture_of_other_formulas": [{"formula": "Co3O4", "space_group": "Fd-3m", "share_of_atoms": 0.833, "formation_energy_eV_per_atom": -1.309, "structure_is_from": "the Materials Project"}, {"formula": "Cu3O4", "space_group": "P2_1/c", "share_of_atoms": 0.167, "formation_energy_eV_per_atom": -0.753, "structure_is_by_analogy": true}], "energy_above_that_mixture_meV_per_atom": 8}, "notes_on_the_results": {"notes": ["One compound that might be among its lowest competing phases, Cu₅Co₁₉O₃₂ (structure by analogy, space group R3m, with 56 atoms in its primitive cell), went uncalculated, so the energy above the hull may be too low.", "DFT reaches this structure both by itself and after a learned potential has taken the relaxation's first steps. No distortion of lower symmetry was looked for, except any that an order of spins or orbitals brings, so the crystal may be unstable against one.", "The crystal's relaxation began in space group C2/m with 28 atoms in the primitive cell, and ended within 0.03 Å of the higher symmetry of space group R-3m.", "Through its 6 O, Cu shares edges with 6 Co, and corners with 6 Co. Through its 4 O, Co1 shares corners with 3 Cu and 9 Co (Co–O–Co 121 to 122°). Through its 6 O, Co2 shares edges with 2 Cu and 4 Co, and corners with 6 Co (Co–O–Co 121 to 122°).", "Another structure of this formula, one built by analogy in space group I-4m2, lies 7 meV per atom above the crystal.", "Occupations of the d shells' natural orbitals, out of 1 for each spin, with U = 2.3 eV on Co: Co2, 0.99 × 3, 0.33, 0.32 in both spins; Co1, majority 0.99 × 3, 0.98 × 2 and minority 0.99 × 2, 0.11 × 3.", "The electrons with a U may settle in several states, and this is the lowest that a search found in this cell.", "The crystal has moments on Cu, which has no U, and in our tests on such compounds the gap in r²SCAN+U was typically a third of HSE06's."]}, "run_times": {"relaxation_and_ground_state": ["The learned potential PET-OMat, first guess at the structure, which DFT may not use (28 atoms): 13 s on 4 vCPUs (AMD EPYC).", "r²SCAN+U single point, 30 runs (28 atoms): from 13 s (49 k-points, light settings) to 6.2 min (49 k-points, spin-polarised, light settings) on 4 vCPUs (AMD EPYC), summing to 65 min.", "r²SCAN+U single point, 14 runs (spin-polarised): from 16 s (28 atoms, 32 k-points) to 11 min (28 atoms, 196 k-points) on 16 vCPUs (AMD EPYC), summing to 30 min.", "r²SCAN+U search for the lowest filling of the orbitals, 3 runs (28 atoms, spin-polarised, light settings): from 3.9 min (16 k-points) to 61 min (15 k-points) on 4 vCPUs (AMD EPYC), summing to 2.1 h.", "r²SCAN+U search for the lowest filling of the orbitals (28 atoms, 16 k-points, spin-polarised, light settings): 7.3 min on 16 vCPUs (AMD EPYC).", "r²SCAN+U single point, with its SCF unconverged, 3 runs (28 atoms, 32 k-points, spin-polarised): 3.4 to 6.5 min each on 4 vCPUs (AMD EPYC), summing to 15 min.", "r²SCAN+U single point, 8 runs (28 atoms, 32 k-points, spin-polarised): 48 s to 9.6 min each on 16 vCPUs (AMD EPYC), summing to 24 min.", "r²SCAN+U single point, 3 runs (28 atoms, spin-polarised): from 2.4 min (32 k-points) to 3.5 min (64 k-points, light settings) on 4 vCPUs (AMD EPYC), summing to 8.8 min.", "r²SCAN+U relaxation, 4 runs (28 atoms, spin-polarised): from 46 s (32 k-points, 5 steps) to 6.8 min (64 k-points, 8 steps) on 16 vCPUs (AMD EPYC), summing to 12 min.", "r²SCAN+U single point with band energies, 3 runs (28 atoms, 196 k-points, spin-polarised): from 22 s (bands at 11 k-points) to 32 s (bands at 69 k-points) on 16 vCPUs (AMD EPYC), summing to 85 s.", "Together these used 35 vCPU-hours."]}}